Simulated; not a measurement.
{"formula": "RhSbTe", "space_group": "P2_13", "property": "band gap", "method": {"name": "HSE06, without phonons or spin–orbit coupling, but for the values that name the coupling", "program": "dft"}, "notes": ["HSE06's band edges were sought on its k-mesh, at points where the ground state's bands lie at or near their edges, and where its own levels pointed to a narrower gap. So a place that symmetry doesn't fix is usually taken from those bands, and is only rough.", "The change that spin–orbit coupling makes to the gap is from HSE06 made self-consistent with it.", "Coordinates of k are in the reciprocal axes of the conventional cell."], "structure": {"cell": {"a": 6.448}, "sites": [["Rh", "4a", 0.0021, 0.0021, 0.0021], ["Sb", "4a", 0.6266, 0.6266, 0.6266], ["Te", "4a", 0.3738, 0.3738, 0.3738]], "relaxed_in": "r²SCAN", "starting_structure": "a calculated one from the Materials Project"}, "values": {"band_gap_eV": 0.75, "gap_type": "indirect", "valence_top_at": "near k = (0.33, 0, 0.31)", "conduction_bottom_at": "near k = (0.08, 0.04, 0.02)", "least_direct_gap_eV": 0.99, "least_direct_gap_at": "near k = (0.22, 0.05, 0)", "band_gap_with_spin_orbit_eV": 0.73, "least_direct_gap_with_spin_orbit_eV": 0.97}, "ground_state": {"method": "r²SCAN", "program": "dft", "energy_above_hull_meV_per_atom": 0, "band_gap_eV": 0.53, "band_gap_with_spin_orbit_eV": 0.52, "magnetic_order": "none"}, "notes_on_the_results": {"on_the_method": {"known_error": "In our tests on 13 compounds of Ru, Rh or Os without moments, to which it gave under 2.3 eV, HSE06's gap was always wider than the measured one, by 0.35 eV on average."}}, "run_times": {"this_property": ["HSE06 single point with band energies, 2 runs (12 atoms): 39 s (3×3×3 k-mesh, bands at 3 k-points) and 58 s (54 k-points, bands at 5 k-points) on 16 vCPUs (AMD EPYC).", "HSE06 single point (12 atoms, 54 k-points): 30 s on 16 vCPUs (AMD EPYC).", "HSE06+SOC single point with band energies (12 atoms, 3×3×3 k-mesh, bands at 3 k-points): 3.0 min on 32 vCPUs (AMD EPYC).", "Together these used 2.2 vCPU-hours."]}}